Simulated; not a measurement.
{"material": "amorphous Al₀.₇Sc₀.₃O₁.₅ on 4H-SiC", "family": "amorphous insulators on GaN and silicon carbide", "design": {"channel": "4H-SiC", "host": "Al", "guest": "Sc", "share": 0.3, "nitrogen": 0}, "what": "one periodic stack of amorphous Al₀.₇Sc₀.₃O₁.₅ and 4H-SiC(0001), with two interfaces", "formula": "Al31Sc13C120H24O78Si120", "method": "Quenched from the melt with the learned potential PET-MAD, and partly relaxed in r²SCAN with the channel's inner planes held. The barriers use this stack's line-up, HSE06 edges for the channel, and dielectric-dependent PBE0 edges for the vibrating glass. The channel is two mirrored halves, whose backs are capped with hydrogen and face each other across a gap.", "check_against_measurements": {"summary": "Barriers for holes were compared with 18 photoemission values from three groups, mostly of simple oxides on GaN. A change of insulator within one group's values was 0.63 eV off, against 1.03 eV for predicting no change, but among the metal oxides alone it was hardly better than predicting no change. Barriers for electrons failed the same check (1.6 eV off, no better than no change), and oxynitrides, the interface's own dipole and the other properties are unchecked.", "properties": {"barrier for holes": {"bar": "missed, with an error in a change of 0.63 eV, where 0.5 was allowed and predicting no change gives 1.03", "least_change_taken_as_resolved": "0.65 eV"}}, "failed": {"barrier for electrons": "an error in a change of 1.63 eV, against a bar of 0.50 and 1.60 for predicting no change"}}, "known_limit": "Against 12 measured cases on GaN and SiC, ten of this method's conduction edges were within about 0.8 eV, as often high as low. MgO's was about 3 eV too low, and that of an oxide of Al and Ti 1.5 eV too high. So a change in the barrier for electrons between insulators was no better than predicting none.", "caveats": ["By our own rule, a cell is partly crystallised if its cations' strongest Bragg peak is over half a perfect crystal's. Glassy ones have 0.15 to 0.4 of it, and some lie between.", "The hybrid's gaps of these glasses can miss those of real films by about 2 eV either way. Silica's is 9.9 eV against a measured 8.9 (Afanas'ev and Stesmans, 2000), and MgO's barriers on GaN are 2.3 eV for holes and 0.1 for electrons, against a measured 1.2 and 2.8 (Supardan and colleagues, 2019)."], "against_photoemission": "This very pair wasn't compared. In the check's Al₂O₃ on 4H-SiC, the insulator's conduction edge over the channel's valence edge is 0.82 eV below one group's measured value, and the barrier for holes is 0.71 eV above one group's measured value. This design may miss by another amount.", "quench_ps": 13.8, "partly_crystallised": false, "strongest_bragg_peak_of_the_cations": 0.223, "barriers_ev": {"electrons": 0.996, "holes": 2.643}, "r2scan_gap_at_one_k_point_ev": 2.842, "largest_force_left_ev_angstrom": 0.063, "structure_from_learned_potential": {"lattice_angstrom": [[9.228, 5.328, 0.0], [-9.228, 5.328, 0.0], [0.0, 0.0, 43.589]], "sites_fractional": [["Si", 0.9967, 0.5024, 0.6285], ["Si", 0.1704, 0.8348, 0.6279], ["Si", 0.999, 0.0009, 0.6298], ["Si", 0.1677, 0.3341, 0.6284], ["Si", 0.3317, 0.6638, 0.6289], ["Si", 0.334, 0.167, 0.6287], ["Si", 0.4969, 0.4949, 0.6282], ["Si", 0.6607, 0.8381, 0.6305], ["Si", 0.4963, 0.0007, 0.6281], ["Si", 0.6665, 0.3328, 0.6288], ["Si", 0.8367, 0.6694, 0.6305], ["Si", 0.836, 0.1699, 0.6281], ["C", 0.1657, 0.6658, 0.6141], ["C", 0.3325, 0.0013, 0.6135], ["C", 0.1651, 0.1657, 0.6149], ["C", 0.3332, 0.4985, 0.6139], ["C", 0.4969, 0.8335, 0.6143], ["C", 0.5005, 0.332, 0.6136], ["C", 0.6667, 0.67, 0.6172], ["C", 0.8316, 0.9995, 0.6153], ["C", 0.6673, 0.1669, 0.6146], ["C", 0.8308, 0.5017, 0.6144], ["C", 0.0008, 0.8352, 0.6153], ["C", 0.0014, 0.3371, 0.6142], ["Si", 0.1665, 0.6663, 0.5709], ["Si", 0.3331, 0.0002, 0.5706], ["Si", 0.1663, 0.1663, 0.5712], ["Si", 0.3331, 0.4995, 0.5708], ["Si", 0.4996, 0.8332, 0.571], ["Si", 0.5001, 0.333, 0.5707], ["Si", 0.667, 0.6676, 0.5719], ["Si", 0.8328, 0.9995, 0.5713], ["Si", 0.6668, 0.1668, 0.571], ["Si", 0.8326, 0.5005, 0.5711], ["Si", 1.0, 0.8338, 0.5713], ["Si", 0.0004, 0.3344, 0.5709], ["C", 0.1667, 0.5, 0.5566], ["C", 0.3333, 0.8333, 0.5566], ["C", 0.1667, 1.0, 0.5566], ["C", 0.3333, 0.3333, 0.5566], ["C", 0.5, 0.6667, 0.5566], ["C", 0.5, 0.1667, 0.5566], ["C", 0.6667, 0.5, 0.5566], ["C", 0.8333, 0.8333, 0.5566], ["C", 0.6667, 1.0, 0.5566], ["C", 0.8333, 0.3333, 0.5566], ["C", 0.0, 0.6667, 0.5566], ["C", 0.0, 0.1667, 0.5566], ["Si", 0.1667, 0.5, 0.5132], ["Si", 0.3333, 0.8333, 0.5132], ["Si", 0.1667, 1.0, 0.5132], ["Si", 0.3333, 0.3333, 0.5132], ["Si", 0.5, 0.6667, 0.5132], ["Si", 0.5, 0.1667, 0.5132], ["Si", 0.6667, 0.5, 0.5132], ["Si", 0.8333, 0.8333, 0.5132], ["Si", 0.6667, 1.0, 0.5132], ["Si", 0.8333, 0.3333, 0.5132], ["Si", 0.0, 0.6667, 0.5132], ["Si", 0.0, 0.1667, 0.5132], ["C", 0.1667, 0.6667, 0.4987], ["C", 0.3333, 0.0, 0.4987], ["C", 0.1667, 0.1667, 0.4987], ["C", 0.3333, 0.5, 0.4987], ["C", 0.5, 0.8333, 0.4987], ["C", 0.5, 0.3333, 0.4987], ["C", 0.6667, 0.6667, 0.4987], ["C", 0.8333, 0.0, 0.4987], ["C", 0.6667, 0.1667, 0.4987], ["C", 0.8333, 0.5, 0.4987], ["C", 0.0, 0.8333, 0.4987], ["C", 0.0, 0.3333, 0.4987], ["Si", 0.1667, 0.6667, 0.4554], ["Si", 0.3333, 0.0, 0.4554], ["Si", 0.1667, 0.1667, 0.4554], ["Si", 0.3333, 0.5, 0.4554], ["Si", 0.5, 0.8333, 0.4554], ["Si", 0.5, 0.3333, 0.4554], ["Si", 0.6667, 0.6667, 0.4554], ["Si", 0.8333, 0.0, 0.4554], ["Si", 0.6667, 0.1667, 0.4554], ["Si", 0.8333, 0.5, 0.4554], ["Si", 0.0, 0.8333, 0.4554], ["Si", 0.0, 0.3333, 0.4554], ["C", 1.0, 0.5, 0.4411], ["C", 0.1667, 0.8333, 0.4411], ["C", 0.0, 0.0, 0.4411], ["C", 0.1667, 0.3333, 0.4411], ["C", 0.3333, 0.6667, 0.4411], ["C", 0.3333, 0.1667, 0.4411], ["C", 0.5, 0.5, 0.4411], ["C", 0.6667, 0.8333, 0.4411], ["C", 0.5, 1.0, 0.4411], ["C", 0.6667, 0.3333, 0.4411], ["C", 0.8333, 0.6667, 0.4411], ["C", 0.8333, 0.1667, 0.4411], ["Si", 1.0, 0.5, 0.3976], ["Si", 0.1667, 0.8333, 0.3976], ["Si", 0.0, 0.0, 0.3976], ["Si", 0.1667, 0.3333, 0.3976], ["Si", 0.3333, 0.6667, 0.3976], ["Si", 0.3333, 0.1667, 0.3976], ["Si", 0.5, 0.5, 0.3976], ["Si", 0.6667, 0.8333, 0.3976], ["Si", 0.5, 1.0, 0.3976], ["Si", 0.6667, 0.3333, 0.3976], ["Si", 0.8333, 0.6667, 0.3976], ["Si", 0.8333, 0.1667, 0.3976], ["C", 0.1667, 0.6667, 0.3832], ["C", 0.3333, 0.0, 0.3832], ["C", 0.1667, 0.1667, 0.3832], ["C", 0.3333, 0.5, 0.3832], ["C", 0.5, 0.8333, 0.3832], ["C", 0.5, 0.3333, 0.3832], ["C", 0.6667, 0.6667, 0.3832], ["C", 0.8333, 0.0, 0.3832], ["C", 0.6667, 0.1667, 0.3832], ["C", 0.8333, 0.5, 0.3832], ["C", 0.0, 0.8333, 0.3832], ["C", 0.0, 0.3333, 0.3832], ["H", 0.1667, 0.6667, 0.3586], ["H", 0.3333, 0.0, 0.3586], ["H", 0.1667, 0.1667, 0.3586], ["H", 0.3333, 0.5, 0.3586], ["H", 0.5, 0.8333, 0.3586], ["H", 0.5, 0.3333, 0.3586], ["H", 0.6667, 0.6667, 0.3586], ["H", 0.8333, 0.0, 0.3586], ["H", 0.6667, 0.1667, 0.3586], ["H", 0.8333, 0.5, 0.3586], ["H", 0.0, 0.8333, 0.3586], ["H", 0.0, 0.3333, 0.3586], ["Si", 0.0022, 0.5096, 0.9991], ["Si", 0.1708, 0.8431, 0.9991], ["Si", 0.0005, 0.0026, 0.0001], ["Si", 0.1697, 0.3382, 0.0003], ["Si", 0.3338, 0.6731, 0.0009], ["Si", 0.337, 0.1691, 0.9991], ["Si", 0.5064, 0.5091, 0.9981], ["Si", 0.6663, 0.8378, 0.9999], ["Si", 0.5041, 0.0051, 0.0001], ["Si", 0.6695, 0.3392, 0.9985], ["Si", 0.8346, 0.6761, 0.9991], ["Si", 0.8367, 0.1722, 0.0002], ["C", 0.1673, 0.674, 0.0145], ["C", 0.3381, 0.0054, 0.0147], ["C", 0.169, 0.1684, 0.0137], ["C", 0.3375, 0.5046, 0.0134], ["C", 0.5024, 0.8392, 0.0149], ["C", 0.5021, 0.3388, 0.0127], ["C", 0.6685, 0.6722, 0.0143], ["C", 0.8353, 0.0047, 0.0142], ["C", 0.6705, 0.173, 0.0135], ["C", 0.8325, 0.5063, 0.0134], ["C", 0.0016, 0.8379, 0.0138], ["C", 0.0022, 0.3397, 0.014], ["Si", 0.1665, 0.6681, 0.0576], ["Si", 0.3341, 0.0006, 0.0577], ["Si", 0.1671, 0.1665, 0.0575], ["Si", 0.3344, 0.5006, 0.0573], ["Si", 0.5003, 0.8345, 0.0579], ["Si", 0.5005, 0.3345, 0.057], ["Si", 0.6667, 0.6671, 0.0576], ["Si", 0.8337, 0.0008, 0.0577], ["Si", 0.6674, 0.168, 0.0575], ["Si", 0.8329, 0.5011, 0.0572], ["Si", 0.0002, 0.8338, 0.0576], ["Si", 0.0003, 0.3346, 0.0575], ["C", 0.1667, 0.5, 0.0721], ["C", 0.3333, 0.8333, 0.0721], ["C", 0.1667, 1.0, 0.0721], ["C", 0.3333, 0.3333, 0.0721], ["C", 0.5, 0.6667, 0.0721], ["C", 0.5, 0.1667, 0.0721], ["C", 0.6667, 0.5, 0.0721], ["C", 0.8333, 0.8333, 0.0721], ["C", 0.6667, 1.0, 0.0721], ["C", 0.8333, 0.3333, 0.0721], ["C", 0.0, 0.6667, 0.0721], ["C", 0.0, 0.1667, 0.0721], ["Si", 0.1667, 0.5, 0.1155], ["Si", 0.3333, 0.8333, 0.1155], ["Si", 0.1667, 1.0, 0.1155], ["Si", 0.3333, 0.3333, 0.1155], ["Si", 0.5, 0.6667, 0.1155], ["Si", 0.5, 0.1667, 0.1155], ["Si", 0.6667, 0.5, 0.1155], ["Si", 0.8333, 0.8333, 0.1155], ["Si", 0.6667, 1.0, 0.1155], ["Si", 0.8333, 0.3333, 0.1155], ["Si", 0.0, 0.6667, 0.1155], ["Si", 0.0, 0.1667, 0.1155], ["C", 0.1667, 0.6667, 0.13], ["C", 0.3333, 0.0, 0.13], ["C", 0.1667, 0.1667, 0.13], ["C", 0.3333, 0.5, 0.13], ["C", 0.5, 0.8333, 0.13], ["C", 0.5, 0.3333, 0.13], ["C", 0.6667, 0.6667, 0.13], ["C", 0.8333, 0.0, 0.13], ["C", 0.6667, 0.1667, 0.13], ["C", 0.8333, 0.5, 0.13], ["C", 0.0, 0.8333, 0.13], ["C", 0.0, 0.3333, 0.13], ["Si", 0.1667, 0.6667, 0.1733], ["Si", 0.3333, 0.0, 0.1733], ["Si", 0.1667, 0.1667, 0.1733], ["Si", 0.3333, 0.5, 0.1733], ["Si", 0.5, 0.8333, 0.1733], ["Si", 0.5, 0.3333, 0.1733], ["Si", 0.6667, 0.6667, 0.1733], ["Si", 0.8333, 0.0, 0.1733], ["Si", 0.6667, 0.1667, 0.1733], ["Si", 0.8333, 0.5, 0.1733], ["Si", 0.0, 0.8333, 0.1733], ["Si", 0.0, 0.3333, 0.1733], ["C", 1.0, 0.5, 0.1876], ["C", 0.1667, 0.8333, 0.1876], ["C", 0.0, 0.0, 0.1876], ["C", 0.1667, 0.3333, 0.1876], ["C", 0.3333, 0.6667, 0.1876], ["C", 0.3333, 0.1667, 0.1876], ["C", 0.5, 0.5, 0.1876], ["C", 0.6667, 0.8333, 0.1876], ["C", 0.5, 1.0, 0.1876], ["C", 0.6667, 0.3333, 0.1876], ["C", 0.8333, 0.6667, 0.1876], ["C", 0.8333, 0.1667, 0.1876], ["Si", 1.0, 0.5, 0.2311], ["Si", 0.1667, 0.8333, 0.2311], ["Si", 0.0, 0.0, 0.2311], ["Si", 0.1667, 0.3333, 0.2311], ["Si", 0.3333, 0.6667, 0.2311], ["Si", 0.3333, 0.1667, 0.2311], ["Si", 0.5, 0.5, 0.2311], ["Si", 0.6667, 0.8333, 0.2311], ["Si", 0.5, 1.0, 0.2311], ["Si", 0.6667, 0.3333, 0.2311], ["Si", 0.8333, 0.6667, 0.2311], ["Si", 0.8333, 0.1667, 0.2311], ["C", 0.1667, 0.6667, 0.2455], ["C", 0.3333, 0.0, 0.2455], ["C", 0.1667, 0.1667, 0.2455], ["C", 0.3333, 0.5, 0.2455], ["C", 0.5, 0.8333, 0.2455], ["C", 0.5, 0.3333, 0.2455], ["C", 0.6667, 0.6667, 0.2455], ["C", 0.8333, 0.0, 0.2455], ["C", 0.6667, 0.1667, 0.2455], ["C", 0.8333, 0.5, 0.2455], ["C", 0.0, 0.8333, 0.2455], ["C", 0.0, 0.3333, 0.2455], ["H", 0.1667, 0.6667, 0.2701], ["H", 0.3333, 0.0, 0.2701], ["H", 0.1667, 0.1667, 0.2701], ["H", 0.3333, 0.5, 0.2701], ["H", 0.5, 0.8333, 0.2701], ["H", 0.5, 0.3333, 0.2701], ["H", 0.6667, 0.6667, 0.2701], ["H", 0.8333, 0.0, 0.2701], ["H", 0.6667, 0.1667, 0.2701], ["H", 0.8333, 0.5, 0.2701], ["H", 0.0, 0.8333, 0.2701], ["H", 0.0, 0.3333, 0.2701], ["O", 0.914, 0.052, 0.8594], ["Sc", 0.1852, 0.5633, 0.8304], ["Al", 0.0283, 0.3867, 0.8992], ["Al", 0.9651, 0.7073, 0.83], ["O", 0.113, 0.0022, 0.9062], ["O", 0.0061, 0.0917, 0.7223], ["O", 0.8173, 0.5669, 0.8462], ["O", 0.327, 0.3386, 0.902], ["Sc", 0.311, 0.9756, 0.7052], ["Al", 0.0062, 0.1742, 0.9473], ["O", 0.3292, 0.6487, 0.6656], ["O", 0.8496, 0.1936, 0.7633], ["O", 0.5173, 0.4762, 0.8469], ["O", 0.1068, 0.21, 0.7843], ["O", 0.6484, 0.7956, 0.8491], ["Al", 0.9584, 0.1097, 0.7606], ["O", 0.9949, 0.5224, 0.9626], ["O", 0.203, 0.7321, 0.7656], ["Sc", 0.1529, 0.8401, 0.8866], ["O", 0.1235, 0.6244, 0.7128], ["Al", 0.3518, 0.0007, 0.9417], ["O", 0.0483, 0.4611, 0.7928], ["Al", 0.4019, 0.1818, 0.7581], ["O", 0.1998, 0.5327, 0.9076], ["O", 0.6619, 0.8333, 0.963], ["O", 0.8532, 0.1787, 0.6655], ["Sc", 0.8316, 0.3313, 0.7001], ["O", 0.1767, 0.9351, 0.8079], ["O", 0.4864, 0.1468, 0.9128], ["O", 0.9819, 0.5106, 0.6662], ["O", 0.3483, 0.5828, 0.8574], ["O", 0.4218, 0.2424, 0.8009], ["O", 0.4328, 0.8749, 0.7201], ["Al", 0.5058, 0.317, 0.6869], ["O", 0.4505, 0.185, 0.7171], ["Sc", 0.404, 0.7476, 0.7594], ["O", 0.1615, 0.3266, 0.6663], ["Al", 0.8125, 0.5239, 0.7742], ["Al", 0.0048, 0.1897, 0.6876], ["O", 0.4763, 0.6662, 0.9141], ["Al", 0.8153, 0.8635, 0.8694], ["O", 0.2367, 0.5118, 0.7484], ["Al", 0.9668, 0.9223, 0.7057], ["O", 0.6447, 0.8448, 0.6693], ["O", 0.7864, 0.1505, 0.8212], ["O", 0.6156, 0.9262, 0.7679], ["Al", 0.5754, 0.9475, 0.6922], ["O", 0.9948, 0.0142, 0.6684], ["Al", 0.5765, 0.2226, 0.8105], ["O", 0.0113, 0.3335, 0.7103], ["O", 0.8426, 0.1654, 0.9613], ["O", 0.332, 0.6795, 0.9647], ["Al", 0.3081, 0.9016, 0.8277], ["O", 0.7956, 0.812, 0.7208], ["O", 0.6565, 0.4743, 0.9051], ["Al", 0.8771, 0.3023, 0.7966], ["Al", 0.8466, 0.1744, 0.8593], ["Al", 0.6354, 0.7033, 0.9359], ["O", 0.9556, 0.6974, 0.788], ["Al", 0.1326, 0.8476, 0.7708], ["O", 0.7939, 0.8161, 0.9099], ["Al", 0.3496, 0.5118, 0.8934], ["O", 0.3482, 0.1725, 0.6658], ["O", 0.351, 0.1641, 0.961], ["O", 0.3116, 0.8476, 0.9152], ["O", 0.0626, 0.8347, 0.7148], ["O", 0.2508, 0.0085, 0.7505], ["Al", 0.5158, 0.1084, 0.8719], ["Al", 0.5005, 0.624, 0.8325], ["Al", 0.0327, 0.6879, 0.6882], ["O", 0.9852, 0.7172, 0.9128], ["O", 0.3682, 0.3402, 0.7519], ["Al", 0.0829, 0.5503, 0.7524], ["O", 0.5561, 0.1581, 0.7694], ["Sc", 0.7133, 0.7796, 0.765], ["O", 0.4971, 0.4773, 0.6655], ["O", 0.6715, 0.3398, 0.9598], ["O", 0.9916, 0.0057, 0.9607], ["Sc", 0.4862, 0.3378, 0.9312], ["O", 0.1294, 0.7169, 0.8452], ["O", 0.6135, 0.4692, 0.7123], ["O", 0.1741, 0.8311, 0.6654], ["O", 0.3225, 0.452, 0.8087], ["O", 0.5298, 0.5218, 0.9596], ["O", 0.2099, 0.1964, 0.8491], ["Sc", 0.6031, 0.9175, 0.816], ["O", 0.523, 0.6503, 0.7326], ["Sc", 0.6516, 0.6611, 0.6925], ["O", 0.6941, 0.1112, 0.7124], ["Al", 0.9637, 0.856, 0.9322], ["O", 0.5859, 0.2754, 0.8521], ["Al", 0.2467, 0.3802, 0.7726], ["O", 0.6758, 0.5669, 0.7703], ["O", 0.8364, 0.6974, 0.9608], ["Al", 0.3649, 0.3266, 0.8281], ["Sc", 0.6893, 0.1785, 0.9301], ["O", 0.6845, 0.1086, 0.8834], ["O", 0.5072, 0.0392, 0.8256], ["O", 0.6639, 0.3278, 0.6669], ["O", 0.894, 0.95, 0.7834], ["Al", 0.6601, 0.4573, 0.8643], ["Al", 0.3276, 0.6991, 0.9268], ["O", 0.8642, 0.3609, 0.9132], ["Sc", 0.0496, 0.0369, 0.8211], ["O", 0.157, 0.3197, 0.9633], ["Al", 0.5324, 0.4949, 0.7443], ["O", 0.5086, 0.017, 0.962], ["O", 0.8876, 0.4758, 0.7429], ["O", 0.3632, 0.7749, 0.8135], ["O", 0.0017, 0.3597, 0.8591], ["O", 0.8541, 0.681, 0.6689], ["O", 0.4868, 0.9976, 0.6654], ["O", 0.5496, 0.7093, 0.796], ["O", 0.0335, 0.2207, 0.9083], ["O", 0.3278, 0.9889, 0.8639], ["Al", 0.6608, 0.0947, 0.7519], ["O", 0.1805, 0.8791, 0.9624], ["Al", 0.1602, 0.1737, 0.8891], ["Sc", 0.2075, 0.5101, 0.6978], ["Sc", 0.8552, 0.5296, 0.9332], ["O", 0.9594, 0.8523, 0.8487], ["O", 0.7563, 0.3711, 0.7987]]}, "structure_after_r2scan": {"lattice_angstrom": [[9.228, 5.328, 0.0], [-9.228, 5.328, 0.0], [0.0, 0.0, 43.589]], "sites_fractional": [["Si", 0.996, 0.4986, 0.6283], ["Si", 0.1694, 0.8312, 0.6279], ["Si", 0.9976, 0.9976, 0.6295], ["Si", 0.1658, 0.33, 0.6284], ["Si", 0.3303, 0.6605, 0.629], ["Si", 0.3325, 0.1639, 0.6286], ["Si", 0.4958, 0.4916, 0.6285], ["Si", 0.6597, 0.8337, 0.6304], ["Si", 0.4951, 0.997, 0.6283], ["Si", 0.6651, 0.329, 0.6288], ["Si", 0.8353, 0.6657, 0.6304], ["Si", 0.8343, 0.1662, 0.6281], ["C", 0.1648, 0.663, 0.614], ["C", 0.3317, 0.9984, 0.6137], ["C", 0.1641, 0.1628, 0.6147], ["C", 0.3321, 0.4954, 0.6141], ["C", 0.496, 0.8304, 0.6145], ["C", 0.4996, 0.3294, 0.6136], ["C", 0.6656, 0.6665, 0.6172], ["C", 0.8304, 0.9965, 0.6152], ["C", 0.6659, 0.1635, 0.6146], ["C", 0.8298, 0.4984, 0.6146], ["C", 0.9999, 0.8322, 0.6154], ["C", 1.0, 0.3335, 0.6142], ["Si", 0.1664, 0.6658, 0.5709], ["Si", 0.333, 0.9997, 0.5708], ["Si", 0.1661, 0.1658, 0.5712], ["Si", 0.3328, 0.4989, 0.571], ["Si", 0.4993, 0.8327, 0.5712], ["Si", 0.5, 0.3325, 0.5708], ["Si", 0.6667, 0.667, 0.5719], ["Si", 0.8324, 0.999, 0.5713], ["Si", 0.6665, 0.1661, 0.5711], ["Si", 0.8324, 0.4999, 0.5711], ["Si", 0.9998, 0.8333, 0.5714], ["Si", 0.0003, 0.3339, 0.5709], ["C", 0.1667, 0.5, 0.5566], ["C", 0.3333, 0.8333, 0.5566], ["C", 0.1667, 1.0, 0.5566], ["C", 0.3333, 0.3333, 0.5566], ["C", 0.5, 0.6667, 0.5566], ["C", 0.5, 0.1667, 0.5566], ["C", 0.6667, 0.5, 0.5566], ["C", 0.8333, 0.8333, 0.5566], ["C", 0.6667, 1.0, 0.5566], ["C", 0.8333, 0.3333, 0.5566], ["C", 0.0, 0.6667, 0.5566], ["C", 0.0, 0.1667, 0.5566], ["Si", 0.1667, 0.5, 0.5132], ["Si", 0.3333, 0.8333, 0.5132], ["Si", 0.1667, 1.0, 0.5132], ["Si", 0.3333, 0.3333, 0.5132], ["Si", 0.5, 0.6667, 0.5132], ["Si", 0.5, 0.1667, 0.5132], ["Si", 0.6667, 0.5, 0.5132], ["Si", 0.8333, 0.8333, 0.5132], ["Si", 0.6667, 1.0, 0.5132], ["Si", 0.8333, 0.3333, 0.5132], ["Si", 0.0, 0.6667, 0.5132], ["Si", 0.0, 0.1667, 0.5132], ["C", 0.1667, 0.6667, 0.4987], ["C", 0.3333, 0.0, 0.4987], ["C", 0.1667, 0.1667, 0.4987], ["C", 0.3333, 0.5, 0.4987], ["C", 0.5, 0.8333, 0.4987], ["C", 0.5, 0.3333, 0.4987], ["C", 0.6667, 0.6667, 0.4987], ["C", 0.8333, 0.0, 0.4987], ["C", 0.6667, 0.1667, 0.4987], ["C", 0.8333, 0.5, 0.4987], ["C", 0.0, 0.8333, 0.4987], ["C", 0.0, 0.3333, 0.4987], ["Si", 0.1667, 0.6667, 0.4554], ["Si", 0.3333, 0.0, 0.4554], ["Si", 0.1667, 0.1667, 0.4554], ["Si", 0.3333, 0.5, 0.4554], ["Si", 0.5, 0.8333, 0.4554], ["Si", 0.5, 0.3333, 0.4554], ["Si", 0.6667, 0.6667, 0.4554], ["Si", 0.8333, 0.0, 0.4554], ["Si", 0.6667, 0.1667, 0.4554], ["Si", 0.8333, 0.5, 0.4554], ["Si", 0.0, 0.8333, 0.4554], ["Si", 0.0, 0.3333, 0.4554], ["C", 1.0, 0.5, 0.4411], ["C", 0.1667, 0.8333, 0.4411], ["C", 0.0, 0.0, 0.4411], ["C", 0.1667, 0.3333, 0.4411], ["C", 0.3333, 0.6667, 0.4411], ["C", 0.3333, 0.1667, 0.4411], ["C", 0.5, 0.5, 0.4411], ["C", 0.6667, 0.8333, 0.4411], ["C", 0.5, 1.0, 0.4411], ["C", 0.6667, 0.3333, 0.4411], ["C", 0.8333, 0.6667, 0.4411], ["C", 0.8333, 0.1667, 0.4411], ["Si", 1.0, 0.5, 0.3976], ["Si", 0.1667, 0.8333, 0.3976], ["Si", 0.0, 0.0, 0.3976], ["Si", 0.1667, 0.3333, 0.3976], ["Si", 0.3333, 0.6667, 0.3976], ["Si", 0.3333, 0.1667, 0.3976], ["Si", 0.5, 0.5, 0.3976], ["Si", 0.6667, 0.8333, 0.3976], ["Si", 0.5, 1.0, 0.3976], ["Si", 0.6667, 0.3333, 0.3976], ["Si", 0.8333, 0.6667, 0.3976], ["Si", 0.8333, 0.1667, 0.3976], ["C", 0.1667, 0.6667, 0.3832], ["C", 0.3333, 0.0, 0.3832], ["C", 0.1667, 0.1667, 0.3832], ["C", 0.3333, 0.5, 0.3832], ["C", 0.5, 0.8333, 0.3832], ["C", 0.5, 0.3333, 0.3832], ["C", 0.6667, 0.6667, 0.3832], ["C", 0.8333, 0.0, 0.3832], ["C", 0.6667, 0.1667, 0.3832], ["C", 0.8333, 0.5, 0.3832], ["C", 0.0, 0.8333, 0.3832], ["C", 0.0, 0.3333, 0.3832], ["H", 0.1667, 0.6667, 0.3586], ["H", 0.3333, 0.0, 0.3586], ["H", 0.1667, 0.1667, 0.3586], ["H", 0.3333, 0.5, 0.3586], ["H", 0.5, 0.8333, 0.3586], ["H", 0.5, 0.3333, 0.3586], ["H", 0.6667, 0.6667, 0.3586], ["H", 0.8333, 0.0, 0.3586], ["H", 0.6667, 0.1667, 0.3586], ["H", 0.8333, 0.5, 0.3586], ["H", 0.0, 0.8333, 0.3586], ["H", 0.0, 0.3333, 0.3586], ["Si", 0.0014, 0.5055, 0.9992], ["Si", 0.1686, 0.8397, 0.9994], ["Si", 0.9997, 0.9996, 0.0006], ["Si", 0.1684, 0.3351, 0.0004], ["Si", 0.3329, 0.6696, 0.001], ["Si", 0.3357, 0.1658, 0.9992], ["Si", 0.5059, 0.5056, 0.9983], ["Si", 0.6653, 0.8341, 1.0], ["Si", 0.5027, 0.0012, 0.0004], ["Si", 0.6685, 0.3354, 0.9987], ["Si", 0.8345, 0.6722, 0.9998], ["Si", 0.8357, 0.1686, 0.0007], ["C", 0.1666, 0.6712, 0.0144], ["C", 0.3365, 0.0021, 0.0147], ["C", 0.1685, 0.1661, 0.0139], ["C", 0.3367, 0.5018, 0.0134], ["C", 0.5014, 0.8358, 0.0149], ["C", 0.5013, 0.3356, 0.0128], ["C", 0.6681, 0.6692, 0.0145], ["C", 0.8341, 0.0013, 0.0144], ["C", 0.6694, 0.1696, 0.0137], ["C", 0.8322, 0.5029, 0.0136], ["C", 0.0008, 0.8354, 0.0143], ["C", 0.0014, 0.3368, 0.0142], ["Si", 0.1663, 0.6677, 0.0575], ["Si", 0.3337, 0.9999, 0.0577], ["Si", 0.1671, 0.1661, 0.0575], ["Si", 0.3343, 0.5001, 0.0573], ["Si", 0.5002, 0.8339, 0.0578], ["Si", 0.5002, 0.334, 0.057], ["Si", 0.6665, 0.6666, 0.0576], ["Si", 0.8334, 0.0, 0.0578], ["Si", 0.6673, 0.1674, 0.0575], ["Si", 0.8326, 0.5004, 0.0572], ["Si", 0.0001, 0.8335, 0.0577], ["Si", 0.0001, 0.3341, 0.0575], ["C", 0.1667, 0.5, 0.0721], ["C", 0.3333, 0.8333, 0.0721], ["C", 0.1667, 1.0, 0.0721], ["C", 0.3333, 0.3333, 0.0721], ["C", 0.5, 0.6667, 0.0721], ["C", 0.5, 0.1667, 0.0721], ["C", 0.6667, 0.5, 0.0721], ["C", 0.8333, 0.8333, 0.0721], ["C", 0.6667, 1.0, 0.0721], ["C", 0.8333, 0.3333, 0.0721], ["C", 0.0, 0.6667, 0.0721], ["C", 0.0, 0.1667, 0.0721], ["Si", 0.1667, 0.5, 0.1155], ["Si", 0.3333, 0.8333, 0.1155], ["Si", 0.1667, 1.0, 0.1155], ["Si", 0.3333, 0.3333, 0.1155], ["Si", 0.5, 0.6667, 0.1155], ["Si", 0.5, 0.1667, 0.1155], ["Si", 0.6667, 0.5, 0.1155], ["Si", 0.8333, 0.8333, 0.1155], ["Si", 0.6667, 1.0, 0.1155], ["Si", 0.8333, 0.3333, 0.1155], ["Si", 0.0, 0.6667, 0.1155], ["Si", 0.0, 0.1667, 0.1155], ["C", 0.1667, 0.6667, 0.13], ["C", 0.3333, 0.0, 0.13], ["C", 0.1667, 0.1667, 0.13], ["C", 0.3333, 0.5, 0.13], ["C", 0.5, 0.8333, 0.13], ["C", 0.5, 0.3333, 0.13], ["C", 0.6667, 0.6667, 0.13], ["C", 0.8333, 0.0, 0.13], ["C", 0.6667, 0.1667, 0.13], ["C", 0.8333, 0.5, 0.13], ["C", 0.0, 0.8333, 0.13], ["C", 0.0, 0.3333, 0.13], ["Si", 0.1667, 0.6667, 0.1733], ["Si", 0.3333, 0.0, 0.1733], ["Si", 0.1667, 0.1667, 0.1733], ["Si", 0.3333, 0.5, 0.1733], ["Si", 0.5, 0.8333, 0.1733], ["Si", 0.5, 0.3333, 0.1733], ["Si", 0.6667, 0.6667, 0.1733], ["Si", 0.8333, 0.0, 0.1733], ["Si", 0.6667, 0.1667, 0.1733], ["Si", 0.8333, 0.5, 0.1733], ["Si", 0.0, 0.8333, 0.1733], ["Si", 0.0, 0.3333, 0.1733], ["C", 1.0, 0.5, 0.1876], ["C", 0.1667, 0.8333, 0.1876], ["C", 0.0, 0.0, 0.1876], ["C", 0.1667, 0.3333, 0.1876], ["C", 0.3333, 0.6667, 0.1876], ["C", 0.3333, 0.1667, 0.1876], ["C", 0.5, 0.5, 0.1876], ["C", 0.6667, 0.8333, 0.1876], ["C", 0.5, 1.0, 0.1876], ["C", 0.6667, 0.3333, 0.1876], ["C", 0.8333, 0.6667, 0.1876], ["C", 0.8333, 0.1667, 0.1876], ["Si", 1.0, 0.5, 0.2311], ["Si", 0.1667, 0.8333, 0.2311], ["Si", 0.0, 0.0, 0.2311], ["Si", 0.1667, 0.3333, 0.2311], ["Si", 0.3333, 0.6667, 0.2311], ["Si", 0.3333, 0.1667, 0.2311], ["Si", 0.5, 0.5, 0.2311], ["Si", 0.6667, 0.8333, 0.2311], ["Si", 0.5, 1.0, 0.2311], ["Si", 0.6667, 0.3333, 0.2311], ["Si", 0.8333, 0.6667, 0.2311], ["Si", 0.8333, 0.1667, 0.2311], ["C", 0.1667, 0.6667, 0.2455], ["C", 0.3333, 0.0, 0.2455], ["C", 0.1667, 0.1667, 0.2455], ["C", 0.3333, 0.5, 0.2455], ["C", 0.5, 0.8333, 0.2455], ["C", 0.5, 0.3333, 0.2455], ["C", 0.6667, 0.6667, 0.2455], ["C", 0.8333, 0.0, 0.2455], ["C", 0.6667, 0.1667, 0.2455], ["C", 0.8333, 0.5, 0.2455], ["C", 0.0, 0.8333, 0.2455], ["C", 0.0, 0.3333, 0.2455], ["H", 0.1667, 0.6667, 0.2701], ["H", 0.3333, 0.0, 0.2701], ["H", 0.1667, 0.1667, 0.2701], ["H", 0.3333, 0.5, 0.2701], ["H", 0.5, 0.8333, 0.2701], ["H", 0.5, 0.3333, 0.2701], ["H", 0.6667, 0.6667, 0.2701], ["H", 0.8333, 0.0, 0.2701], ["H", 0.6667, 0.1667, 0.2701], ["H", 0.8333, 0.5, 0.2701], ["H", 0.0, 0.8333, 0.2701], ["H", 0.0, 0.3333, 0.2701], ["O", 0.9343, 0.0441, 0.8634], ["Sc", 0.196, 0.549, 0.8288], ["Al", 0.0253, 0.3805, 0.8994], ["Al", 0.9674, 0.6878, 0.8309], ["O", 0.1145, 0.9919, 0.9065], ["O", 0.0007, 0.0803, 0.7221], ["O", 0.8198, 0.5495, 0.8474], ["O", 0.3167, 0.3234, 0.9019], ["Sc", 0.3073, 0.9622, 0.7052], ["Al", 0.0043, 0.168, 0.9479], ["O", 0.3268, 0.6445, 0.6658], ["O", 0.8453, 0.1725, 0.7645], ["O", 0.5212, 0.4617, 0.8459], ["O", 0.1058, 0.1918, 0.7839], ["O", 0.6603, 0.79, 0.8518], ["Al", 0.9552, 0.0908, 0.761], ["O", 0.9927, 0.5143, 0.9627], ["O", 0.2014, 0.7116, 0.7669], ["Sc", 0.152, 0.8293, 0.8861], ["O", 0.1174, 0.6154, 0.7135], ["Al", 0.3489, 0.9936, 0.9419], ["O", 0.0478, 0.44, 0.7926], ["Al", 0.3997, 0.1657, 0.7582], ["O", 0.1979, 0.5259, 0.9076], ["O", 0.6605, 0.8274, 0.9631], ["O", 0.8503, 0.1728, 0.6656], ["Sc", 0.8244, 0.3184, 0.7003], ["O", 0.1811, 0.9194, 0.8085], ["O", 0.4861, 0.1376, 0.913], ["O", 0.9845, 0.5047, 0.6662], ["O", 0.3549, 0.5694, 0.8578], ["O", 0.4205, 0.2284, 0.8009], ["O", 0.4301, 0.8591, 0.7199], ["Al", 0.5021, 0.306, 0.6869], ["O", 0.446, 0.1714, 0.7169], ["Sc", 0.4034, 0.7314, 0.7583], ["O", 0.1565, 0.3195, 0.6664], ["Al", 0.8113, 0.5033, 0.7757], ["Al", 0.0005, 0.1805, 0.6877], ["O", 0.4742, 0.6544, 0.9148], ["Al", 0.8269, 0.8524, 0.8715], ["O", 0.2326, 0.4946, 0.7471], ["Al", 0.9623, 0.9123, 0.705], ["O", 0.6435, 0.8365, 0.6694], ["O", 0.7972, 0.1262, 0.8228], ["O", 0.6128, 0.9076, 0.768], ["Al", 0.572, 0.9362, 0.6919], ["O", 0.9914, 0.0081, 0.6681], ["Al", 0.5729, 0.2061, 0.8104], ["O", 0.0044, 0.3225, 0.7107], ["O", 0.8413, 0.1608, 0.9619], ["O", 0.3303, 0.6731, 0.9648], ["Al", 0.3128, 0.8835, 0.828], ["O", 0.7931, 0.8009, 0.7211], ["O", 0.6525, 0.4609, 0.9049], ["Al", 0.8782, 0.2805, 0.7982], ["Al", 0.853, 0.1576, 0.8612], ["Al", 0.6361, 0.6969, 0.9365], ["O", 0.9552, 0.6791, 0.7891], ["Al", 0.1342, 0.8296, 0.772], ["O", 0.7986, 0.804, 0.9115], ["Al", 0.3446, 0.4986, 0.8944], ["O", 0.3453, 0.1684, 0.6657], ["O", 0.3497, 0.1581, 0.9612], ["O", 0.3099, 0.8398, 0.9163], ["O", 0.0602, 0.8273, 0.714], ["O", 0.2513, 0.9891, 0.7511], ["Al", 0.5193, 0.0948, 0.8729], ["Al", 0.5165, 0.6202, 0.8358], ["Al", 0.0308, 0.6802, 0.688], ["O", 0.9893, 0.7075, 0.9135], ["O", 0.3654, 0.3237, 0.7519], ["Al", 0.0784, 0.5314, 0.7525], ["O", 0.5549, 0.1443, 0.769], ["Sc", 0.7146, 0.7602, 0.766], ["O", 0.4957, 0.4721, 0.6658], ["O", 0.6698, 0.3329, 0.96], ["O", 0.9915, 0.0008, 0.9612], ["Sc", 0.4803, 0.3277, 0.9309], ["O", 0.1337, 0.7008, 0.8452], ["O", 0.6111, 0.4568, 0.7124], ["O", 0.1731, 0.823, 0.6653], ["O", 0.3146, 0.4361, 0.8078], ["O", 0.5318, 0.5157, 0.9598], ["O", 0.2117, 0.1833, 0.8482], ["Sc", 0.6088, 0.9039, 0.8161], ["O", 0.523, 0.6353, 0.7348], ["Sc", 0.649, 0.6493, 0.693], ["O", 0.6906, 0.0976, 0.7129], ["Al", 0.9736, 0.8481, 0.9344], ["O", 0.5855, 0.2578, 0.8522], ["Al", 0.2413, 0.3634, 0.7718], ["O", 0.6746, 0.5458, 0.7709], ["O", 0.8399, 0.6909, 0.9616], ["Al", 0.3644, 0.3171, 0.8273], ["Sc", 0.6886, 0.1714, 0.9311], ["O", 0.6874, 0.0951, 0.8844], ["O", 0.5113, 0.0239, 0.8243], ["O", 0.6613, 0.3206, 0.6669], ["O", 0.896, 0.9314, 0.7836], ["Al", 0.6597, 0.4392, 0.8645], ["Al", 0.327, 0.6912, 0.9269], ["O", 0.8603, 0.3535, 0.913], ["Sc", 0.0571, 0.0201, 0.8206], ["O", 0.1544, 0.3146, 0.9636], ["Al", 0.5308, 0.4776, 0.745], ["O", 0.5056, 0.0116, 0.9625], ["O", 0.8833, 0.4573, 0.7438], ["O", 0.3684, 0.7577, 0.8139], ["O", 0.0026, 0.3447, 0.8596], ["O", 0.8515, 0.674, 0.669], ["O", 0.4852, 0.9907, 0.6657], ["O", 0.5633, 0.6973, 0.799], ["O", 0.0268, 0.2133, 0.909], ["O", 0.3353, 0.9696, 0.8642], ["Al", 0.6586, 0.078, 0.7523], ["O", 0.1728, 0.8749, 0.9623], ["Al", 0.1417, 0.1553, 0.8874], ["Sc", 0.1972, 0.501, 0.6964], ["Sc", 0.8522, 0.5214, 0.9338], ["O", 0.9656, 0.8365, 0.8496], ["O", 0.7567, 0.3492, 0.8001]]}, "definitions": "The barrier for holes is the channel's valence edge less the insulator's, and that for electrons is the insulator's conduction edge less the channel's. By our own rule, the glass's valence edge passes over one filled level for every 20 anions, which in oxides usually puts it 0.2 to 0.7 eV under the highest, and with nitrogen can put it further. Its conduction edge passes over up to as many empty levels that are spread over fewer than ten atoms.", "run_times": ["r²SCAN and HSE06 on the channel's crystal (8 atoms): 8 s on 16 vCPUs (Intel Xeon).", "melt, quench and vibrations of the glass with PET-MAD, 6 runs (115 atoms): 1,125 to 2,298 s each on 4 vCPUs (AMD EPYC, Intel Xeon).", "r²SCAN relaxation of the glass in the DFT code, 6 runs (115 atoms): 76 to 217 s each on 16 vCPUs (AMD EPYC, Intel Xeon).", "levels of the glass in the DFT code, once with HSE06 and twice with dielectric-dependent PBE0, 6 runs (115 atoms): 185 to 466 s each on 16 vCPUs (AMD EPYC, Intel Xeon).", "melt and quench of the insulator on the channel with PET-MAD, 10 runs (290 atoms): 690 to 1,707 s each on 16 vCPUs (AMD EPYC, Intel Xeon).", "r²SCAN relaxation of the stack in the DFT code, 10 runs (386 atoms): 160 to 316 s each on 16 vCPUs (AMD EPYC, Intel Xeon)."]}